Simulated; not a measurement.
{"formula": "V4GaC2P", "space_group": "P-6m2", "property": "Bader charges", "method": {"name": "r²SCAN, with Bader's analysis of the density", "program": "our DFT code", "known_error": "In our tests on over 100 crystals, our DFT code's and VASP's mean charges of an element differed by 0.01 e in the median, and by about 0.3 e at most, in perchlorates, where our DFT code's match a calculation with all the electrons."}, "notes": ["Sites are numbered by element in the order of the structure's list, and are given only where an element's atoms differ by 0.05 e or more.", "A Bader charge is not an oxidation state: in a salt it's usually smaller, and in an alloy it also counts how the atoms share the space.", "Our own script averages the atoms' charges, and gives any maximum of the density on a bond between two like atoms of a non-metal or metalloid to those atoms.", "Electrons between the atoms, as in an electride, count as an atom's unless the density has a maximum there."], "values": {"mean_charges_e": {"V": 1.3, "Ga": -0.62, "C": -1.76, "P": -1.07}, "charges_of_unlike_sites_e": {"V1": 1.36, "V2": 1.24}, "mean_basin_volumes_Å3": {"V": 8.8, "Ga": 18.4, "C": 10.8, "P": 15.9}}, "structure": {"cell": {"a": 2.993, "c": 11.777}, "sites": [["V", "2g", 0, 0, 0.3601], ["V", "2h", "1/3", "2/3", 0.1758], ["Ga", "1a", 0, 0, 0], ["C", "2i", "2/3", "1/3", 0.2633], ["P", "1d", "1/3", "2/3", 0.5]], "relaxed_in": "r²SCAN", "starting_structure": "a calculated one from the Open Quantum Materials Database"}, "ground_state": {"method": "r²SCAN", "program": "our DFT code", "energy_above_hull_meV_per_atom": 0, "magnetic_order": "none"}, "run_times": {"this_property": ["Our DFT code, r²SCAN single point with Bader charges (8 atoms, 1,445 k-points): 23 s on 4 vCPUs (AMD EPYC)."]}}